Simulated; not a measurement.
{"formula": "LaAu2GaAl4", "space_group": "P4/nmm", "property": "electric field gradients and quadrupole couplings", "method": {"name": "r²SCAN", "program": "dft", "known_error": "These runs use's own PAW data, which differ from the ground state's."}, "notes": ["The gradients are for atoms at rest. Vzz is the tensor's principal value of largest size. A coupling is the size of eQVzz/h, for the isotope's tabulated quadrupole moment Q (Stone, IAEA, INDC(NDS)-0833, 2021). A site's number counts its element's sites in the structure's order.", "Spin–orbit coupling is left out, which can move the gradients at and beside Au. In our tests it moved some heavy elements' by next to nothing, and Bi's in Bi₂Se₃ by over half."], "caution": "Some of these results are doubtful; see the notes after them.", "structure": {"origin_choice": 2, "cell": {"a": 6.125, "c": 8.363}, "sites": [["La", "2a", 0.75, 0.25, 0], ["Au", "2b", 0.75, 0.25, 0.5], ["Au", "2c", 0.25, 0.25, 0.1557], ["Ga", "2c", 0.25, 0.25, 0.8515], ["Al", "8j", 0.0028, 0.0028, 0.3262]], "relaxed_in": "r²SCAN", "starting_structure": "a guess, made by putting other elements into another crystal's structure, and relaxing or resizing it with learned potentials"}, "values": {"sites": {"La": {"Vzz_1e21_V_per_m2": 11.6, "asymmetry": 0.0, "isotope": "139La", "quadrupole_coupling_size_MHz": 57.7, "highest_NQR_line_MHz": 12.4}, "Au1": {"Vzz_1e21_V_per_m2": 13.3, "asymmetry": 0.0, "Vzz_axis": "along c", "isotope": "197Au", "quadrupole_coupling_size_MHz": 176, "highest_NQR_line_MHz": 87.9}, "Au2": {"Vzz_1e21_V_per_m2": -7.48, "asymmetry": 0.0, "Vzz_axis": "along c (towards a neighbouring Ga)", "isotope": "197Au", "quadrupole_coupling_size_MHz": 98.9, "highest_NQR_line_MHz": 49.4}, "Ga": {"Vzz_1e21_V_per_m2": -2.36, "asymmetry": 0.0, "isotope": "69Ga", "quadrupole_coupling_size_MHz": 9.77, "highest_NQR_line_MHz": 4.88}, "Al": {"Vzz_1e21_V_per_m2": 1.27, "asymmetry": 0.7, "isotope": "27Al", "quadrupole_coupling_size_MHz": 4.49, "highest_NQR_line_MHz": 1.25}}}, "ground_state": {"method": "r²SCAN", "program": "dft", "energy_above_hull_meV_per_atom": 0, "magnetic_order": "none"}, "notes_on_the_results": {"notes": ["At Au2, a coarser mesh of k-points changes the gradient by 6%.", "By Löwdin's projections in the DFT code, Au1's d orbitals hold 9.50 electrons, and dxy + dx²−y² − (dxz + dyz)/2 − dz² is −0.03, with z along the axis of Vzz; Au2's d orbitals hold 9.51 electrons, and dxy + dx²−y² − (dxz + dyz)/2 − dz² is 0.00, with z along the axis of Vzz. These counts move charge from anions to cations, so they compare only between sites with like neighbours, and to about 0.03 electron. A positive imbalance makes Vzz more positive, but uneven p orbitals, which aren't counted, often outweigh it.", "The gradient at Au1 and Au2 is less sure than the known error says. Those of linear gold(I) were 11 to 38% too small, and those of square-planar gold(III) up to 1.9 mm/s off, most of all where the measured one is near zero.", "At La, Ga and Al, a coarser mesh of k-points may change the gradient by up to a quarter, or by 0.04 × 10²¹ V/m² where it is small."]}, "run_times": {"this_property": ["r²SCAN single point with electric field gradients (16 atoms, 640 k-points): 1.7 min on 4 vCPUs (Intel Xeon).", "r²SCAN single point with electric field gradients on a coarser k-mesh as a check (16 atoms, 256 k-points): 20 s on 4 vCPUs (Intel Xeon).", "r²SCAN single point (16 atoms, 256 k-points): 35 s on 4 vCPUs (AMD EPYC).", "Together these used 10 vCPU-minutes."]}}